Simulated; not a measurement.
{"formula": "Hf2Ni3Sn2", "space_group": "R3m", "property": "Mössbauer parameters", "of": {"nucleus": "119Sn"}, "method": {"name": "r²SCAN", "program": "dft", "known_error": "In our tests its isomer shifts missed 27 measured ones by 0.12 mm/s on average, and its splittings were typically a quarter off, and too large for tin(II)."}, "notes": ["The parameters are for atoms at rest. Velocities are for the γ ray of 23.87 keV. The splitting has the sign of eQVzz, for the excited level's tabulated quadrupole moment Q of −132 mb (Stone, IAEA, INDC(NDS)-0833, 2021). A site's number counts its element's sites in the structure's order.", "The isomer shift is against CaSnO₃ or SnO₂, from the density at the nucleus by a straight line that is fitted to the measured shifts of 27 sites. How well it ranks similar crystals hasn't been tested.", "Spin–orbit coupling is left out, which can move the gradients at and beside Hf and Sn. In our tests it moved some heavy elements' by next to nothing, and Bi's in Bi₂Se₃ by over half."], "structure": {"cell": {"a": 4.349, "c": 21.405}, "sites": [["Hf", "3a", 0, 0, 0], ["Hf", "3a", 0, 0, 0.4946], ["Ni", "3a", 0, 0, 0.1217], ["Ni", "3a", 0, 0, 0.6227], ["Ni", "3a", 0, 0, 0.8763], ["Sn", "3a", 0, 0, 0.2491], ["Sn", "3a", 0, 0, 0.7461]], "relaxed_in": "r²SCAN", "starting_structure": "a guess, made by putting other elements into a known structure and scaling its cell"}, "values": {"sites": {"Sn1": {"isomer_shift_mm_per_s": 1.24, "quadrupole_splitting_mm_per_s": -0.04, "Vzz_1e21_V_per_m2": 0.48, "asymmetry": 0, "Vzz_axis": "along c (towards a neighbouring Ni)"}, "Sn2": {"isomer_shift_mm_per_s": 1.42, "quadrupole_splitting_mm_per_s": -0.24, "Vzz_1e21_V_per_m2": 2.93, "asymmetry": 0, "Vzz_axis": "along c (towards a neighbouring Ni)"}}, "mean_isomer_shift_mm_per_s": 1.33}, "ground_state": {"method": "r²SCAN", "program": "dft", "energy_above_hull_meV_per_atom": 83, "magnetic_order": "none"}, "notes_on_the_results": {"notes": ["By Löwdin's projections, Sn1's valence shell holds 1.29 s and 3.28 p electrons, of which the p orbital along the axis of Vzz holds 1.10 electrons, and the two across it 1.09 each on average; Sn2's valence shell holds 1.32 s and 3.25 p electrons, of which the p orbital along the axis of Vzz holds 1.06 electrons, and the two across it 1.09 each on average. These counts move charge from anions to cations, so they compare only between sites with like neighbours, and to about 0.03 electron. In our tests an imbalance of under 0.2 electron followed the gradient poorly. In a few test crystals an s electron was worth about +3.6 mm/s of shift, and a p electron −0.4."]}, "run_times": {"this_property": ["r²SCAN single point with electric field gradients (7 atoms, 4,000 k-points): 35 s on 16 vCPUs (AMD EPYC).", "r²SCAN single point with electric field gradients (7 atoms, 1,728 k-points): 71 s on 4 vCPUs (AMD EPYC).", "r²SCAN single point (7 atoms, 864 k-points): 51 s on 4 vCPUs (AMD EPYC).", "Together these used 17 vCPU-minutes."]}}